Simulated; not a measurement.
{"formula": "Cs2RbGe2Br7", "space_group": "C2/m", "property": "point defect", "of": {"defect": "interstitial Br"}, "method": {"name": "HSE06 supercell at one k-point, with the atoms held where r²SCAN+rVV10 left them after a search in PBEsol, and corrected for its size", "program": "VASP 6.6.1, with our DFT code for the band gap and the permittivities, and pydefect 0.10.1 for the correction", "known_error": "This sort of defect wasn't checked systematically, but donors' levels deeper than 0.1 eV were 0.3 eV from measured ones on average, and anion vacancies' 0.5 eV; it binds localised holes less deeply than our study in r²SCAN, by up to 2 eV in the widest gaps."}, "notes": ["Charges from +1 to −1 were calculated, in a supercell of 48 atoms whose images lie 11.0 Å apart. There, at one mean-value k-point, away from Γ, VASP relaxed nine defect structures with PBEsol, and then, with r²SCAN+rVV10, the best at each charge that the defect held. A relaxation stops, often at its first step in the second functional, once it is predicted to gain under 4 meV more in the first or 8 meV in the second, and that gain is counted. One that runs out of steps may have up to 50 meV left. The size correction (after Kumagai and Oba) uses a static permittivity of 19 to 29 by axis.", "Only its likeliest places were calculated, so a lower one may have been missed. Only the nearest neighbours are listed, so longer bonds may be left out.", "A shallow level's depth isn't the hybrid's own, since the model takes its mass and permittivity from the study in r²SCAN.", "The remaining notes are on the crystal's structure and ground state.", "The gap of a halide in r²SCAN+rVV10 is typically 25 to 35% too narrow, by our tests."], "values": {"host_band_gap_eV": 1.77, "stable_charges": [0, -1], "further_charges_may_be_stable": true, "transition_levels": [{"charges": "0/-1", "above_valence_band_eV": 0.0, "below_conduction_band_eV": 1.77, "kind": "shallow acceptor"}]}, "structure": {"cell": {"a": 7.816, "b": 7.761, "c": 14.751, "beta": 104.49}, "sites": [["Cs", "4i", 0.179, 0, 0.3608], ["Rb", "2a", 0, 0, 0], ["Ge", "4i", 0.388, 0, 0.8049], ["Br", "2b", 0, 0.5, 0], ["Br", "4i", 0.3012, 0, 0.611], ["Br", "8j", 0.1673, 0.2425, 0.8144]], "relaxed_in": "r²SCAN+rVV10", "starting_structure": "a calculated one from the Alexandria database"}, "ground_state": {"method": "r²SCAN+rVV10", "program": "our DFT code", "energy_above_hull_meV_per_atom": 22, "magnetic_order": "none"}, "notes_on_the_results": {"notes": ["VASP then ran HSE06 on two of the defect's structures and on the perfect cell, with the atoms held. Those are the states that were stable in r²SCAN or might become so, and the hybrid hasn't tested any other charge. The valence-band top is the perfect cell's highest level, moved by r²SCAN's step from its k-point to the true top, and the gap of 1.8 eV is HSE06's by our DFT code.", "As the Fermi level rises through the gap, the defect's charge goes from 0 to −1. (0/−1) is shallow: no deeper state of its hole was found, and a hydrogen-like model with a calculated band mass of 0.23 free-electron masses binds it by under 0.01 eV. No positive state was found to be stable in the gap (but no starting structure put a second hole into the first one's distortion).", "Counting from the valence-band top, the study from r²SCAN+rVV10's energies, in the same gap, has (0/−1) at 0.21 eV. That study's energy at a charge of 0 isn't plain r²SCAN's, whose self-interaction tends to spread a carrier. The trapped hole's energy is taken from its orbital, as calculated in the same structure without that carrier.", "At a charge of −1, it has 4 Cs at 3.42 Å and 4 Br at 3.74 Å."]}, "run_times": {"this_property": ["Our DFT code, r²SCAN single point, 2 runs (12 atoms): 13 s (24 k-points) and 27 s (96 k-points) on 4 vCPUs (Intel Xeon).", "Our DFT code, r²SCAN single point with band energies (12 atoms, 24 k-points, bands at 78 k-points): 15 s on 16 vCPUs (Intel Xeon).", "Our DFT code, r²SCAN single point with band energies, 3 runs (12 atoms): from 19 s (48 k-points, bands at 4 k-points) to 24 s (24 k-points, bands at 30 k-points) on 4 vCPUs (Intel Xeon), summing to 66 s.", "Our DFT code, HSE06 single point (12 atoms, 48 k-points): 2.2 min on 32 vCPUs (Intel Xeon).", "Our DFT code, r²SCAN DFPT Γ-point phonons, permittivity and Born charges with their ground state (12 atoms, 72 k-points, 432-point k-mesh for the density and further k-points of its own for the field's response): 6.2 min on 16 vCPUs (Intel Xeon).", "Our DFT code, r²SCAN DFPT Γ-point phonons with their ground state (12 atoms, 243 k-points): 2.9 min on 16 vCPUs (Intel Xeon).", "pydefect, finite-size charge corrections, 16 runs: 2 to 4 s each on 4 vCPUs (AMD EPYC), summing to 36 s.", "Its runs, timed or not, include those on the perfect crystal, and the semilocal search for the defect's structures."]}}